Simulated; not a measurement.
{"title": "On Fe(110) with an adatom, one Fe atom takes 2 Cl and then 1 TMEDA", "sort": "ligands on a metal's adatom", "process": "A model of a step in thermal atomic layer etching. Materials and reagents are varied systematically, so this pair needn't be a known or workable etch.", "surface": "Fe(110) with an adatom. The reacting atom is the added Fe. It starts with 4 Fe as neighbours.", "notation": "Each energy is that of its equation's right side less the left, so it's negative where energy is released. What isn't in square brackets is a gas. TMEDA is tetramethylethylenediamine.", "series": [{"series": "On metals with an adatom, a metal atom takes 2 Cl and then 1 TMEDA", "what_changes": "the surface", "here": "Fe(110) with an adatom"}, {"series": "On Fe(110) with an adatom, one Fe atom takes 2 Cl and then 1 of a neutral base", "what_changes": "the ligand", "here": "TMEDA"}], "method": {"slab": "The slab was cut from the crystal at r²SCAN+rVV10's lattice, with 3 atomic layers, of which the lowest is held at the bulk's places. One further atom sits where the crystal would go on. For this record DFT relaxed all but the 25 held atoms of the slab's 76 (Fe₇₆), in a periodic cell of 14.27 by 12.36 Å at 55° (1.44 nm²) that is 25 Å high.", "dft": "Plane-wave PAW DFT in our DFT code, with a cutoff of 570 eV (around which the plane waves fade out), a 3×3 mesh of k-points centred on Γ, Gaussian smearing of 0.1 eV and a dipole correction. Each gas is one molecule in a box, at the same cutoff. Structures were converged on r²SCAN+rVV10's own forces, to 0.03 eV/Å unless a doubt says otherwise, by our optimiser, in which a learned potential only chooses the next point. Each energy is then a single point with a search for lower electronic states, magnetic ones included. That search keeps the metal's magnetic order.", "search": "Each changed surface was searched with the potential PET-MAD-S 1.6, learned from r²SCAN without spin, with D3(BJ) added, in 144 to 192 relaxations from random starts, short hot dynamics and ligands placed anew. The lowest forms were then annealed and ranked again by a second learned potential, for further starts. Only forms in which every ligand is whole and bonded to the reacting atom, and no other metal atom has moved by over 1.6 Å, were counted. Each ligand also had to be no more than 0.3 Å further from the adatom than from the terrace. Molecules' shapes and spins were searched with the learned potential OrbMol-v2. DFT relaxed the lowest one or few of each, and its own lowest is given. A lower form may exist.", "crystal": "The bulk crystal is Fe in the space group Im-3m, relaxed in r²SCAN+rVV10, with a 23×23×23 mesh of k-points."}, "known_errors": ["This sort of step hasn't been checked against measurements on surfaces.", "A search with twice the effort and another seed led DFT to a form of one of the changed surfaces over 0.1 eV lower in 11 of 46 repeated cases (by up to 1.33 eV). Those repeats were made without any deeper search. On halides, slabs with 1.5 to 2.1 times the atoms changed 12 cases' energies by 0.076 eV on average (2.1% of their mean size), and by at most 0.22. VASP, on the same structures and where it found the same total moments, changed 26 cases' energies by 0.035 eV on average (1.3% of their mean size), and by at most 0.18. A finer k-mesh changed 24 cases' energies by 0.007 eV on average (0.2% of their mean size), and by at most 0.08.", "Molecules and crystals passed our check of the changes between like cases, against measured or tabulated enthalpies, which include the vibrations that these energies lack. r²SCAN+rVV10's mean errors, with their shares of the enthalpies' mean size, were 0.17 eV (5%) for 19 sublimations of halides, 0.10 eV (9%) for 13 gaseous dimers and adducts, 0.31 eV (33%) for 9 gas reactions that each exchange two to four F for Cl (half of it from InF₃ alone) and 0.33 eV (35%) for 4 reactions that form gaseous acetylacetonates. In the first two groups its values mostly lie above the enthalpies. On r²SCAN+rVV10's structures the four shares were 4, 8, 50 and 52% in HSE06-D3(BJ); 11, 10, 39 and 46% in rev-vdW-DF2; 43, 42, 41 and 53% in RPBE; 4, 5, 35 and 24% in ωB97M-V.", "Energies are electronic ones, extrapolated to no smearing, with no zero-point, thermal or entropy terms and no spin–orbit coupling. They hold for this slab and coverage, and the slab's size wasn't varied for this case.", "These are differences between minima. No barrier was calculated, nor any decomposition of the ligands, and each gas is the one written molecule, though some would condense or form larger ones."], "values": [{"quantity": "energy of the whole removal from this site", "definition": "[the starting surface] + 2 HCl + TMEDA → [the surface without its Fe atom] + FeCl₂(TMEDA) + H₂", "eV": {"r²SCAN+rVV10": -2.28, "rev-vdW-DF2": -1.86, "RPBE": -1.56}, "agreement": "The 2 methods with dispersion agree on the sign, and span 0.42 eV, or 18% of r²SCAN+rVV10's value. RPBE, without dispersion, has the same sign as r²SCAN+rVV10."}, {"quantity": "energy of the whole removal from the bulk crystal", "definition": "[one Fe atom's share of the bulk crystal] + 2 HCl + TMEDA → FeCl₂(TMEDA) + H₂", "eV": {"r²SCAN+rVV10": -1.69, "rev-vdW-DF2": -1.02, "RPBE": -0.87}, "agreement": "The 2 methods with dispersion agree on the sign, and span 0.67 eV, or 40% of r²SCAN+rVV10's value. RPBE, without dispersion, has the same sign as r²SCAN+rVV10."}], "notes": ["DFT gave no minimum for the Fe atom with 2 Cl and 1 TMEDA on it. As it relaxed the proposed forms, a ligand was no longer bonded to the reacting atom. So the values that need it aren't given.", "In the search for the surface with 2 Cl on its Fe atom, the learned potential met a form 0.27 eV below its own lowest, in which a ligand was no longer bonded to the reacting atom, and which DFT didn't calculate. That form was passed over, so the state may be metastable."], "states": {"about": "All of these are r²SCAN+rVV10's, unless a key names another method. An atom's number is its place in the cell, and a bonded neighbour is any atom within about 1.3 times the sum of the covalent radii. Atoms' moments are Hirshfeld's. Where a molecule has no bound empty level, its LUMO is a state of its box. A d band's centre is taken from 10 eV below the Fermi level to 5 eV above. The dipole is the whole cell's, and is positive where its positive end is on top. Numbers differ from state to state. Positions are those of the reacting atom, its ligands and their bonded neighbours, or of the atoms around a vacancy, with the vacuum along +z.", "each": [{"state": "the starting surface", "formula": "Fe₇₆", "bonded_neighbours_Å": {"Fe76": "Fe63 2.33, Fe64 2.33, Fe59 2.61, Fe68 2.61"}, "bonds_that_tie_it_to_the_surface_Å": {"Fe76": [2.33, 2.33, 2.61, 2.61]}, "bader_charges_e": {"Fe76": 0.1}, "moments_muB": {"cell": 213.09, "Fe76": 3.38}, "work_function_eV": 4.7, "d_band_centres_from_the_fermi_level_eV": {"Fe76": -1.51}, "cell's_moment_by_method_muB": {"r²SCAN+rVV10": 213.1, "rev-vdW-DF2": 197.6, "RPBE": 199.4}, "dipole_e_Å": 0.22, "positions_Å": "Fe59 9.99 2.06 10.01; Fe63 8.53 4.04 9.91; Fe64 11.45 4.04 9.91; Fe68 9.99 6.02 10.01; Fe76 9.99 4.03 11.72"}, {"state": "the surface with 2 Cl on its Fe atom", "formula": "Fe₇₆Cl₂", "other_starts_relaxed_by_dft_lie_higher_by_eV": [0.0, 0.09, 0.12, 0.13], "bonded_neighbours_Å": {"Fe76": "Fe64 2.29, Fe59 2.53, Fe63 2.54, Fe68 2.83, Cl77 2.32, Cl78 2.32"}, "bonds_that_tie_it_to_the_surface_Å": {"Fe76": [2.29, 2.53, 2.54, 2.83]}, "ligands'_bonds_to_metal_atoms_Å": ["Cl: Cl77–Fe63 2.59, Cl77–Fe67 2.71, Cl77–Fe68 2.47, Cl77–Fe76 2.32", "Cl: Cl78–Fe55 2.69, Cl78–Fe59 2.51, Cl78–Fe60 2.58, Cl78–Fe76 2.32"], "rise_from_its_starting_place_Å": 0.05, "bader_charges_e": {"Fe76": 0.55, "Cl77": -0.65, "Cl78": -0.65, "sum over the ligands": -1.3}, "moments_muB": {"cell": 212.92, "Fe76": 3.05, "Cl77": 0.15, "Cl78": 0.13}, "work_function_eV": 4.68, "d_band_centres_from_the_fermi_level_eV": {"Fe76": -1.51}, "dipole_e_Å": 0.24}, {"state": "TMEDA", "formula": "C₆H₁₆N₂", "bader_charges_e": {"N6": -1.03}}, {"state": "the surface without its Fe atom", "formula": "Fe₇₅", "other_starts_relaxed_by_dft_lie_higher_by_eV": [0.0, 0.0, 0.0], "moments_muB": {"cell": 209.74}, "work_function_eV": 4.97, "dipole_e_Å": 0.0}, {"state": "FeCl₂(TMEDA)", "formula": "FeC₆H₁₆N₂Cl₂", "bonded_neighbours_Å": {"Fe1": "N9 2.20, N4 2.20, Cl2 2.20, Cl3 2.20"}, "bader_charges_e": {"Fe1": 1.23, "Cl2": -0.7, "Cl3": -0.7, "N4": -1.06, "N9": -1.06}, "moments_muB": {"molecule": 4.0, "Fe1": 3.52, "Cl2": 0.17, "Cl3": 0.17}, "homo_lumo_gap_eV": {"r²SCAN+rVV10": 1.65}, "positions_Å": "Fe1 7.98 9.76 9.56; Cl2 6.44 8.65 8.44; Cl3 8.03 11.62 10.71; N4 9.77 9.70 8.29; C5 10.55 10.94 8.48; C6 9.43 9.57 6.87; C7 10.54 8.52 8.74; C8 10.51 8.40 10.25; N9 9.12 8.30 10.74; C10 8.58 6.95 10.53; C11 9.07 8.62 12.18; H12 10.81 11.07 9.53; H13 9.94 11.79 8.18; H14 11.47 10.91 7.88; H15 8.80 8.69 6.73; H16 10.33 9.49 6.25; H17 8.86 10.44 6.56; H18 10.09 7.64 8.28; H19 11.58 8.58 8.39; H20 11.10 7.53 10.57; H21 10.95 9.29 10.71; H22 7.55 6.92 10.87; H23 9.17 6.21 11.09; H24 8.58 6.70 9.47; H25 8.04 8.55 12.52; H26 9.41 9.64 12.34; H27 9.69 7.92 12.75"}, {"state": "HCl", "formula": "HCl", "bonded_neighbours_Å": {"H1": "Cl2 1.28"}, "bader_charges_e": {"H1": 0.29, "Cl2": -0.29}}, {"state": "H₂", "formula": "H₂", "bonded_neighbours_Å": {"H1": "H2 0.74"}, "bader_charges_e": {"H1": 0.0, "H2": 0.0}}]}, "run_times": ["r²SCAN+rVV10 relaxation in our DFT code, with the learned potential PET-OMat choosing the steps, 13 runs (75 to 102 atoms): 467 to 3,104 s each on 32 vCPUs (AMD EPYC, Intel Xeon).", "r²SCAN+rVV10 single point in our DFT code, with a search for lower electronic states, 13 runs (75 to 102 atoms): 394 to 1,176 s each on 32 vCPUs (AMD EPYC, AMD EPYC 9755, Intel Xeon).", "rev-vdW-DF2 single point in our DFT code, with a search for lower electronic states, 3 runs (75 to 78 atoms): 211 to 463 s each on 32 vCPUs (AMD EPYC, Intel Xeon).", "RPBE single point in our DFT code, with a search for lower electronic states, 3 runs (75 to 78 atoms): 204 to 339 s each on 32 vCPUs (AMD EPYC, Intel Xeon).", "search for low forms with the learned potential PET-MAD and D3(BJ), 4 runs (75 to 102 atoms): 949 to 2,758 s each on 16 vCPUs (AMD EPYC, Intel Xeon).", "anneals by molecular dynamics, and relaxations with a learned potential, and not DFT, 3 runs (75 to 102 atoms): 36 to 93 s each on one shared H100.", "search for a molecule's low forms with the learned potential OrbMol-v2, 4 runs (2 to 27 atoms): 9 to 225 s each on 8 vCPUs (AMD EPYC).", "r²SCAN+rVV10 relaxation of a molecule in our DFT code, with the learned potential OrbMol-v2 choosing the steps, 4 runs (2 to 27 atoms): 10 to 337 s each on 16 vCPUs (AMD EPYC).", "r²SCAN+rVV10 single point of a molecule in our DFT code, with a search for lower electronic states, 3 runs (2 to 24 atoms): 37 to 62 s each on 8 vCPUs (AMD EPYC).", "rev-vdW-DF2 single point of a molecule in our DFT code, with a search for lower electronic states, 3 runs (2 to 24 atoms): 16 to 32 s each on 8 vCPUs (AMD EPYC).", "RPBE single point of a molecule in our DFT code, with a search for lower electronic states, 3 runs (2 to 24 atoms): 8 to 18 s each on 8 vCPUs (AMD EPYC).", "r²SCAN+rVV10 single point of a molecule in our DFT code, with a search for lower electronic states (27 atoms): 142 s on 16 vCPUs (AMD EPYC).", "rev-vdW-DF2 single point of a molecule in our DFT code, with a search for lower electronic states (27 atoms): 197 s on 16 vCPUs (Intel Xeon).", "RPBE single point of a molecule in our DFT code, with a search for lower electronic states (27 atoms): 65 s on 16 vCPUs (AMD EPYC).", "r²SCAN+rVV10 single point of the bulk crystal in our DFT code, with a search for lower electronic states (1 atoms): 4 s on 16 vCPUs (AMD EPYC).", "rev-vdW-DF2 single point of the bulk crystal in our DFT code, with a search for lower electronic states (1 atoms): 6 s on 16 vCPUs (AMD EPYC).", "RPBE single point of the bulk crystal in our DFT code, with a search for lower electronic states (1 atoms): 4 s on 16 vCPUs (AMD EPYC)."]}